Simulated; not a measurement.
{"formula": "Pd3Sn", "space_group": "Pmmn", "property": "orbital make-up of the electronic states", "method": {"name": "r²SCAN, with Löwdin's projections of the states", "program": "our DFT code", "known_error": "In our tests on 61 crystals, our DFT code and VASP agreed within 0.05 eV on a centre and 1 point on a share nine times in ten, but another choice of orbitals often changes a share by 10 to 60% of itself, and typically moves a centre by 0.1 eV, or by 0.3 for an early metal's d and 0.7 for a metal's p."}, "notes": ["Our DFT code projects the states on free atoms' orbitals, made orthogonal by Löwdin's method, and our own script averages over energy, so counts and shares are approximate.", "A shell's centre is the mean energy of the middle 80% of its filled states, over all its element's atoms, and its marks are the means around their 10% and 90% points. Its count includes its share of the bonds, so a formally empty shell has one too.", "Energies are from the Fermi level, and states are counted down to −12 eV, or −17 for Sn 5s and Sn 5p. A shell may have gaps between its marks, so its centre is a mean and needn't be a level. Weight in a distant band can pull a mark far out, and the centre too.", "Densities of states are of both spins, and are converged to about 5%, except beside narrow peaks and in dips. Those at the Fermi level are averaged over about 0.1 eV, so beside a steep edge they take in its tail.", "The rest of the states lies in shells that aren't named, such as most elements' outer s, or in no orbital, as between the atoms. Most metals' empty p shells aren't projected on, so their neighbours' counts and shares take in part of that weight.", "These states are calculated without spin–orbit coupling, which would split Sn 5p."], "structure": {"origin_choice": 2, "cell": {"a": 4.627, "b": 5.756, "c": 4.806}, "sites": [["Pd", "2a", 0.25, 0.25, 0.1833], ["Pd", "4e", 0.25, 0.5006, 0.6833], ["Sn", "2b", 0.25, 0.75, 0.1865]], "relaxed_in": "r²SCAN", "starting_structure": "a guess, made by putting other elements into another crystal's structure, and relaxing or resizing it with learned potentials"}, "values": {"filled_shells": {"Pd 4d": {"electrons_per_atom": 9.4, "centre_eV": -2.91, "lower_mark_eV": -4.9, "upper_mark_eV": -1.1}, "Sn 5s": {"electrons_per_atom": 1.3, "centre_eV": -8.22, "lower_mark_eV": -9.5, "upper_mark_eV": -2.3}, "Sn 5p": {"electrons_per_atom": 2.5, "centre_eV": -4.07, "lower_mark_eV": -5.9, "upper_mark_eV": -0.8}}, "states_at_the_fermi_level_per_eV_per_atom": 0.36, "mean_states_per_eV_per_atom_in_ranges_from_the_fermi_level": {"−1.5 to 0 eV": 0.91, "−0.3 to 0 eV": 0.37, "0 to 0.3 eV": 0.35, "0 to 1.5 eV": 0.35}, "shares_at_the_fermi_level_percent": {"Pd 4d": 55, "Sn 5p": 27, "Sn 5s": 5, "the rest": 13}, "states_at_the_fermi_level_per_eV_per_atom_of_its_element": {"Pd 4d": 0.27, "Sn 5s": 0.072, "Sn 5p": 0.39}}, "ground_state": {"method": "r²SCAN", "program": "our DFT code", "energy_above_hull_meV_per_atom": 18, "magnetic_order": "none"}, "notes_on_the_results": {"notes": ["Within 1.5 eV of the Fermi level the density of states, per eV and atom and averaged over about 0.1 eV, is highest (1.81) at the lower end of that range. Within 1.5 eV of the Fermi level it is lowest (0.32) at the upper end of that range.", "The remaining notes are on the crystal's structure and ground state.", "The crystal lies 18 meV per atom above another structure of this formula, a measured one (COD 9004160) in space group Pm-3m."]}, "run_times": {"this_property": ["Our DFT code, r²SCAN single point with density of states (8 atoms, 384 k-points, 2,352-point k-mesh for the density of states): 28 s on 16 vCPUs (Intel Xeon)."]}}